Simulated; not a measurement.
{"material": "Ba on AlN(0001)", "family": "contacts to nitride semiconductors", "design": {"semiconductor": "AlN", "face": "(0001)", "contact": "Ba"}, "name": "Ba on AlN(0001)", "semiconductor": "AlN", "semiconductor_face": "(0001)", "contact": "Ba", "contact_structure": "bcc", "contact_space_group": "Im-3m", "spin": "none, so any magnetic order is left out", "terminating_element": null, "segregated_element": null, "method": "Periodic cells of alternating semiconductor and contact, each with two interfaces and its own orientation of the contact, which takes the strain. The learned potential PET-MAD chose each cell's endings and arrangement. Our DFT code then relaxed all but the semiconductor's middle in r²SCAN (PAW, 480 eV). A barrier joins r²SCAN's Fermi level to the bulk's HSE06 band edges through the electrostatic potential in that middle, with spin–orbit coupling in the valence edge. It is the named face's, and the interface energy is the mean of that face's and the opposite one's. The interface energy is against the bulk semiconductor and the strained contact, whose strain energy is the learned potential's, at the chemical potentials given, which are in the middle of any range that is left free, and against the pure element for any added atoms. That with no reservoir has each cell at the potentials that favour it least, of those that the two crystals allow. A relaxation has settled once its forces are under 0.12 eV/Å and the next step promises under 0.03 eV, or once they are under 0.35 eV/Å and two steps have gained under 0.03 eV.", "check_against_measurements": {"summary": "This method failed its comparison with measurements on such contacts. Against published electron barriers of 13 contacts on GaN and AlN, it was 1.16 eV off (root mean square), though studies of n-type and p-type layers differ by more than that among themselves. Within one study, the difference between two contacts was 1.00 eV off, which is worse than the 0.42 eV of predicting none. AlGaN₂, BN, most compounds and interface energies are unchecked. That comparison came before the search was made to favour stoichiometric faces, and a rerun of most of its cases was still worse than predicting none. The calculated gaps of GaN and AlN are 3.15 and 5.61 eV, against a measured 3.43 (Liu et al., MRS Proceedings) and 6.02 (Physical Review B 82, 075208, 2010). So these values are this method's, and aren't known to be a real contact's.", "properties": {}}, "notes": ["on this polar face the barrier is rough, as the potential's slope in the semiconductor's middle is followed in a straight line to the face", "every interface is clean and at 0 K; the search lets the outer 3 to 4 Å of each crystal mix, which for a reactive metal can take up most or all of the contact, as that may be only 11 Å thick", "the search is short and can miss the lowest arrangement, and the barriers have no image lowering or band bending", "the k-mesh is shifted to leave out the zone's centre, so states at a band's very edge aren't sampled; a negative barrier means that the Fermi level lies in the band, and its size is rough", "VASP supplied the band edges' small steps from the k-mesh to the true extrema, and the spin–orbit shift", "in choosing the cells, any more or less N than a stoichiometric face has was priced at whichever end of the semiconductor's range of chemical potentials favours it least", "the search could add or remove outer atoms, so the element that meets the contact needn't be the one that usually ends this face"], "electron_barrier_eV": 1.92, "hole_barrier_eV": 3.69, "hse06_band_gap_eV": 5.61, "interface_energy_J_per_m2": 1.5, "interface_energy_with_no_reservoir_J_per_m2": 1.5, "values_are": "means over the cells", "cells_without_a_result": 0, "barrier_standard_error_eV": 0.22, "barrier_standard_error_is": "from these cells' scatter", "chemical_potentials_against_the_elements_eV": {"Al": -1.63, "N": -1.63, "Ba": 0.0}, "cells": [{"contact_face": "(110)", "contact_strains_percent": [6.2, 1.1], "area_angstrom2": 58.5, "formula": "Al63Ba17N63", "electron_barrier_eV": 1.77, "hole_barrier_eV": 3.84, "interface_energy_J_per_m2": 1.49, "rough_electron_barrier_at_the_opposite_face_eV": 3.31, "k_mesh": [6, 4, 1], "largest_force_eV_per_angstrom": 0.174, "relaxation_settled": true, "thickest_mixed_layer_angstrom": 1.1, "contact_atoms": 17, "contact_atoms_over_3.6_angstrom_from_the_semiconductors": 10, "structure_from_the_learned_potential": {"lattice_angstrom": [[0.0, 5.38, 0.0], [-10.871, -2.69, 0.0], [-2.253, -1.309, 39.982]], "species": ["Ba", "Ba", "Ba", "Ba", "N", "N", "N", "N", "N", "N", "N", "Al", "Al", "Al", "Al", "Al", "Al", "Al", "N", "N", "N", "N", "N", "N", "N", "Al", "Al", "Al", "Al", "Al", "Al", "Al", "N", "N", "N", "N", "N", "N", "N", "Al", "Al", "Al", "Al", "Al", "Al", "Al", "N", "N", "N", "N", "N", "N", "N", "Al", "Al", "Al", "Al", "Al", "Al", "Al", "N", "N", "N", "N", "N", "N", "N", "Al", "Al", "Al", "Al", "Al", "Al", "Al", "N", "N", "N", "N", "N", "N", "N", "Al", "Al", "Al", "Al", "Al", "Al", "Al", "N", "N", "N", "N", "N", "N", "N", "Al", "Al", "Al", "Al", "Al", "Al", "Al", "N", "N", "N", "N", "N", "N", "N", "Al", "Al", "Al", "Al", "Al", "Al", "Al", "N", "N", "N", "N", "N", "Al", "N", "N", "Al", "Al", "Al", "Al", "Al", "Ba", "Al", "Ba", "Ba", "Ba", "Ba", "Ba", "Ba", "Ba", "Ba", "Ba", "Ba", "Ba", "Ba"], "cartesian_positions_angstrom": [[-0.624, 1.054, -12.471], [-8.615, 1.034, -12.466], [-2.975, 3.676, -12.288], [-6.303, 3.661, -12.294], [-4.659, 2.715, -10.369], [-6.251, -0.04, -10.339], [-7.77, 2.672, -10.346], [-1.549, 2.676, -10.335], [-3.071, -0.039, -10.331], [-9.338, 0.022, -10.262], [-10.856, -2.664, -10.254], [-3.117, 1.751, -9.714], [-6.2, 1.75, -9.714], [-4.66, -0.876, -9.664], [-7.808, -0.909, -9.647], [-1.512, 4.476, -9.639], [-9.331, 1.826, -9.611], [-10.862, -0.861, -9.602], [-3.11, 1.788, -7.801], [-6.208, 1.787, -7.804], [-4.66, -0.894, -7.781], [-7.77, -0.904, -7.762], [-1.548, 4.477, -7.756], [-9.312, 1.799, -7.734], [-0.005, 1.8, -7.729], [-4.659, 2.685, -7.194], [-3.106, 0.002, -7.179], [-6.214, 0.001, -7.18], [-7.749, 2.685, -7.165], [-1.57, 2.686, -7.162], [-9.315, 0.001, -7.15], [-0.001, 0.001, -7.15], [-9.316, -0.001, -5.264], [-6.21, 0.0, -5.284], [-7.757, 2.688, -5.273], [-3.108, 0.0, -5.283], [-4.659, 2.688, -5.292], [-0.001, -0.002, -5.264], [-1.561, 2.688, -5.272], [-0.003, 1.794, -4.676], [-7.761, -0.898, -4.677], [-9.315, 1.794, -4.676], [-4.659, -0.899, -4.685], [-6.208, 1.791, -4.679], [-1.557, 4.482, -4.677], [-3.111, 1.791, -4.679], [0.0, 1.793, -2.781], [-7.765, -0.897, -2.781], [-9.318, 1.793, -2.781], [-4.659, -0.897, -2.781], [-6.212, 1.793, -2.781], [-1.553, 4.483, -2.781], [-3.106, 1.793, -2.781], [-9.318, 0.0, -2.193], [-6.212, 0.0, -2.193], [-7.765, 2.69, -2.193], [-3.106, 0.0, -2.193], [-4.659, 2.69, -2.193], [0.0, 0.0, -2.193], [-1.553, 2.69, -2.193], [-9.318, 0.0, -0.294], [-6.212, 0.0, -0.294], [-7.765, 2.69, -0.294], [-3.106, 0.0, -0.294], [-4.659, 2.69, -0.294], [0.0, 0.0, -0.294], [-1.553, 2.69, -0.294], [0.0, 1.793, 0.294], [-7.765, -0.897, 0.294], [-9.318, 1.793, 0.294], [-4.659, -0.897, 0.294], [-6.212, 1.793, 0.294], [-1.553, 4.483, 0.294], [-3.106, 1.793, 0.294], [0.0, 1.793, 2.193], [-7.765, -0.897, 2.193], [-9.318, 1.793, 2.193], [-4.659, -0.897, 2.193], [-6.212, 1.793, 2.193], [-1.553, 4.483, 2.193], [-3.106, 1.793, 2.193], [-9.318, 0.0, 2.781], [-6.212, 0.0, 2.781], [-7.765, 2.69, 2.781], [-3.106, 0.0, 2.781], [-4.659, 2.69, 2.781], [0.0, 0.0, 2.781], [-1.553, 2.69, 2.781], [-9.309, -0.009, 4.7], [-6.212, -0.009, 4.738], [-7.761, 2.702, 4.704], [-3.116, -0.002, 4.702], [-4.654, 2.701, 4.709], [-0.006, -0.001, 4.685], [-1.556, 2.689, 4.668], [-0.014, 1.798, 5.23], [-7.772, -0.898, 5.292], [-9.32, 1.793, 5.223], [-4.648, -0.896, 5.294], [-6.208, 1.803, 5.25], [-1.558, 4.47, 5.235], [-3.094, 1.796, 5.25], [-9.329, 1.786, 7.113], [-1.547, 4.457, 7.137], [-0.034, 1.804, 7.134], [-6.207, 1.811, 7.148], [-4.626, -0.882, 7.305], [-3.076, 1.794, 7.155], [-7.792, -0.888, 7.323], [-0.009, 0.007, 7.648], [-9.422, 0.039, 7.705], [-3.006, 0.039, 7.728], [-6.199, 0.07, 7.741], [-7.783, 2.6, 7.754], [-4.637, 2.62, 7.76], [-1.554, 2.697, 7.783], [-0.063, 0.0, 9.491], [-4.507, 2.698, 9.62], [-7.938, 2.69, 9.627], [-3.044, 0.036, 9.716], [-6.212, -0.103, 9.678], [-7.81, -0.911, 9.564], [-9.373, 0.017, 9.703], [-1.489, 2.684, 9.73], [-4.605, -0.902, 9.634], [-9.449, 1.834, 10.199], [-3.062, 1.842, 10.33], [-1.487, 4.486, 10.293], [-10.866, -1.007, 10.284], [-6.216, 1.95, 11.354], [-10.789, 2.489, 12.506], [-8.719, -0.343, 13.02], [-1.459, 2.451, 13.431], [-3.718, -0.371, 13.204], [0.172, 5.082, 16.348], [-6.957, -0.315, 17.036], [-3.5, 2.366, 17.112], [0.267, 2.38, 20.046], [-6.947, 2.375, 20.559], [-3.36, -0.316, 20.374], [0.286, 5.072, 23.6], [-6.87, -0.322, 24.134], [-3.176, 2.374, 23.677]]}, "structure_relaxed_in_r2scan": {"lattice_angstrom": [[0.0, 5.38, 0.0], [-10.871, -2.69, 0.0], [-2.311, -1.334, 40.564]], "species": ["Ba", "Ba", "Ba", "Ba", "N", "N", "N", "N", "N", "N", "N", "Al", "Al", "Al", "Al", "Al", "Al", "Al", "N", "N", "N", "N", "N", "N", "N", "Al", "Al", "Al", "Al", "Al", "Al", "Al", "N", "N", "N", "N", "N", "N", "N", "Al", "Al", "Al", "Al", "Al", "Al", "Al", "N", "N", "N", "N", "N", "N", "N", "Al", "Al", "Al", "Al", "Al", "Al", "Al", "N", "N", "N", "N", "N", "N", "N", "Al", "Al", "Al", "Al", "Al", "Al", "Al", "N", "N", "N", "N", "N", "N", "N", "Al", "Al", "Al", "Al", "Al", "Al", "Al", "N", "N", "N", "N", "N", "N", "N", "Al", "Al", "Al", "Al", "Al", "Al", "Al", "N", "N", "N", "N", "N", "N", "N", "Al", "Al", "Al", "Al", "Al", "Al", "Al", "N", "N", "N", "N", "N", "Al", "N", "N", "Al", "Al", "Al", "Al", "Al", "Ba", "Al", "Ba", "Ba", "Ba", "Ba", "Ba", "Ba", "Ba", "Ba", "Ba", "Ba", "Ba", "Ba"], "cartesian_positions_angstrom": [[-0.568, 1.069, -12.51], [-8.689, 1.064, -12.493], [-2.967, 3.682, -12.3], [-6.325, 3.681, -12.305], [-4.66, 2.719, -10.328], [-6.253, -0.041, -10.289], [-7.765, 2.673, -10.309], [-1.553, 2.676, -10.304], [-3.068, -0.041, -10.282], [-9.335, 0.032, -10.234], [-10.855, -2.657, -10.23], [-3.119, 1.752, -9.71], [-6.199, 1.752, -9.71], [-4.66, -0.872, -9.652], [-7.812, -0.905, -9.641], [-1.508, 4.478, -9.637], [-9.33, 1.831, -9.607], [-10.862, -0.858, -9.604], [-3.108, 1.792, -7.783], [-6.211, 1.79, -7.785], [-4.66, -0.899, -7.758], [-7.77, -0.901, -7.742], [-1.549, 4.479, -7.738], [-9.31, 1.799, -7.719], [-0.007, 1.799, -7.717], [-4.659, 2.682, -7.193], [-3.107, 0.003, -7.184], [-6.212, 0.003, -7.183], [-7.75, 2.688, -7.166], [-1.568, 2.688, -7.165], [-9.318, 0.001, -7.156], [-0.0, 0.001, -7.156], [-9.317, -0.001, -5.258], [-6.212, 0.001, -5.274], [-7.759, 2.689, -5.263], [-3.107, 0.001, -5.274], [-4.659, 2.688, -5.28], [-0.0, -0.001, -5.257], [-1.559, 2.689, -5.262], [-0.003, 1.794, -4.683], [-7.762, -0.896, -4.684], [-9.315, 1.794, -4.683], [-4.659, -0.898, -4.692], [-6.208, 1.792, -4.686], [-1.556, 4.484, -4.684], [-3.11, 1.792, -4.686], [0.0, 1.793, -2.781], [-7.765, -0.897, -2.781], [-9.318, 1.793, -2.781], [-4.659, -0.897, -2.781], [-6.212, 1.793, -2.781], [-1.553, 4.483, -2.781], [-3.106, 1.793, -2.781], [-9.318, 0.0, -2.193], [-6.212, 0.0, -2.193], [-7.765, 2.69, -2.193], [-3.106, 0.0, -2.193], [-4.659, 2.69, -2.193], [0.0, 0.0, -2.193], [-1.553, 2.69, -2.193], [-9.318, 0.0, -0.294], [-6.212, 0.0, -0.294], [-7.765, 2.69, -0.294], [-3.106, 0.0, -0.294], [-4.659, 2.69, -0.294], [0.0, 0.0, -0.294], [-1.553, 2.69, -0.294], [0.0, 1.793, 0.294], [-7.765, -0.897, 0.294], [-9.318, 1.793, 0.294], [-4.659, -0.897, 0.294], [-6.212, 1.793, 0.294], [-1.553, 4.483, 0.294], [-3.106, 1.793, 0.294], [0.0, 1.793, 2.193], [-7.765, -0.897, 2.193], [-9.318, 1.793, 2.193], [-4.659, -0.897, 2.193], [-6.212, 1.793, 2.193], [-1.553, 4.483, 2.193], [-3.106, 1.793, 2.193], [-9.318, 0.0, 2.781], [-6.212, 0.0, 2.781], [-7.765, 2.69, 2.781], [-3.106, 0.0, 2.781], [-4.659, 2.69, 2.781], [0.0, 0.0, 2.781], [-1.553, 2.69, 2.781], [-9.31, -0.006, 4.687], [-6.211, -0.007, 4.712], [-7.763, 2.7, 4.69], [-3.111, -0.001, 4.688], [-4.655, 2.698, 4.692], [-0.004, -0.0, 4.677], [-1.555, 2.689, 4.67], [-0.009, 1.796, 5.25], [-7.769, -0.897, 5.301], [-9.32, 1.793, 5.246], [-4.648, -0.897, 5.298], [-6.208, 1.8, 5.263], [-1.556, 4.476, 5.255], [-3.099, 1.794, 5.265], [-9.331, 1.789, 7.131], [-1.552, 4.468, 7.149], [-0.023, 1.803, 7.142], [-6.205, 1.805, 7.154], [-4.626, -0.891, 7.242], [-3.081, 1.792, 7.161], [-7.786, -0.891, 7.263], [-0.01, 0.01, 7.701], [-9.394, 0.029, 7.73], [-3.035, 0.029, 7.759], [-6.194, 0.045, 7.746], [-7.776, 2.62, 7.775], [-4.641, 2.635, 7.79], [-1.551, 2.698, 7.795], [-0.063, 0.02, 9.552], [-4.504, 2.696, 9.644], [-7.93, 2.694, 9.635], [-3.05, 0.038, 9.721], [-6.205, -0.092, 9.635], [-7.799, -0.908, 9.694], [-9.366, 0.028, 9.689], [-1.488, 2.699, 9.708], [-4.614, -0.909, 9.78], [-9.438, 1.84, 10.239], [-3.033, 1.847, 10.372], [-1.502, 4.484, 10.331], [-10.87, -0.959, 10.336], [-6.218, 1.906, 11.395], [-10.796, 2.536, 12.518], [-8.734, -0.3, 13.252], [-1.398, 2.492, 13.666], [-3.736, -0.326, 13.338], [0.259, 5.101, 16.496], [-6.859, -0.322, 17.071], [-3.443, 2.367, 17.238], [0.369, 2.392, 20.257], [-6.815, 2.363, 20.662], [-3.247, -0.325, 20.59], [0.394, 5.04, 23.986], [-6.76, -0.338, 24.298], [-3.122, 2.325, 24.037]]}}, {"contact_face": "(110)", "contact_strains_percent": [-1.4, -6.6], "area_angstrom2": 66.8, "formula": "Al72Ba20N72", "electron_barrier_eV": 1.47, "hole_barrier_eV": 4.14, "interface_energy_J_per_m2": 1.45, "rough_electron_barrier_at_the_opposite_face_eV": 3.86, "k_mesh": [4, 4, 1], "largest_force_eV_per_angstrom": 0.136, "relaxation_settled": true, "thickest_mixed_layer_angstrom": 0.0, "contact_atoms": 20, "contact_atoms_over_3.6_angstrom_from_the_semiconductors": 12, "structure_from_the_learned_potential": {"lattice_angstrom": [[-1.553, 8.069, 0.0], [-7.765, -2.69, 0.0], [-4.494, 1.233, 40.326]], "species": ["Ba", "Ba", "Ba", "Ba", "N", "N", "N", "N", "N", "N", "N", "N", "Al", "Al", "Al", "Al", "Al", "Al", "Al", "Al", "N", "N", "N", "N", "N", "N", "N", "N", "Al", "Al", "Al", "Al", "Al", "Al", "Al", "Al", "N", "N", "N", "N", "N", "N", "N", "N", "Al", "Al", "Al", "Al", "Al", "Al", "Al", "Al", "N", "N", "N", "N", "N", "N", "N", "N", "Al", "Al", "Al", "Al", "Al", "Al", "Al", "Al", "N", "N", "N", "N", "N", "N", "N", "N", "Al", "Al", "Al", "Al", "Al", "Al", "Al", "Al", "N", "N", "N", "N", "N", "N", "N", "N", "Al", "Al", "Al", "Al", "Al", "Al", "Al", "Al", "N", "N", "N", "N", "N", "N", "N", "N", "Al", "Al", "Al", "Al", "Al", "Al", "Al", "Al", "N", "N", "N", "N", "N", "N", "N", "N", "Al", "Al", "Al", "Al", "Al", "Al", "Al", "Al", "Al", "N", "N", "N", "N", "N", "N", "N", "N", "Al", "Al", "Al", "Al", "Al", "Al", "Al", "Ba", "Ba", "Ba", "Ba", "Ba", "Ba", "Ba", "Ba", "Ba", "Ba", "Ba", "Ba", "Ba", "Ba", "Ba", "Ba"], "cartesian_positions_angstrom": [[-7.395, 1.516, -12.392], [-1.777, 0.115, -12.355], [-3.532, 3.723, -12.322], [-5.773, -1.938, -12.323], [-1.572, 2.697, -10.448], [-6.207, 0.001, -10.364], [-1.558, 8.058, -10.351], [-3.132, 5.359, -10.288], [-4.654, 2.717, -10.261], [-3.07, -0.012, -10.225], [-7.747, 2.658, -10.226], [-6.242, 5.399, -10.231], [-7.782, -0.889, -9.734], [-1.569, 4.476, -9.684], [-3.103, 1.794, -9.679], [-7.787, 4.446, -9.66], [-4.639, -0.858, -9.642], [-6.159, 1.79, -9.627], [-4.706, 4.513, -9.615], [-3.083, 7.112, -9.605], [-7.771, -0.893, -7.81], [-3.094, 1.8, -7.772], [-1.56, 4.467, -7.776], [-7.776, 4.482, -7.756], [-4.665, -0.886, -7.748], [-6.201, 1.784, -7.741], [-3.094, 7.162, -7.73], [-4.666, 4.488, -7.728], [-7.769, 2.683, -7.186], [-1.548, 2.686, -7.174], [-3.103, 0.005, -7.176], [-7.762, -2.68, -7.172], [-6.225, 5.385, -7.17], [-6.223, -0.006, -7.17], [-4.65, 2.689, -7.166], [-3.102, 5.366, -7.155], [-6.218, -0.004, -5.273], [-7.766, 2.687, -5.28], [-3.106, 0.0, -5.275], [-4.656, 2.687, -5.269], [-6.216, 5.38, -5.27], [0.0, 0.006, -5.274], [-1.55, 2.687, -5.276], [-3.103, 5.375, -5.263], [-7.766, -0.898, -4.675], [-1.55, 4.48, -4.68], [-4.66, -0.896, -4.684], [-6.213, 1.792, -4.686], [-7.766, 4.481, -4.684], [-3.106, 7.173, -4.684], [-3.104, 1.791, -4.68], [-4.661, 4.482, -4.682], [-7.765, -0.897, -2.781], [-1.553, 4.483, -2.781], [-4.659, -0.897, -2.781], [-6.212, 1.793, -2.781], [-7.765, 4.483, -2.781], [-3.106, 7.173, -2.781], [-3.106, 1.793, -2.781], [-4.659, 4.483, -2.781], [-6.212, 0.0, -2.193], [-7.765, 2.69, -2.193], [-3.106, 0.0, -2.193], [-4.659, 2.69, -2.193], [-6.212, 5.38, -2.193], [0.0, 0.0, -2.193], [-1.553, 2.69, -2.193], [-3.106, 5.38, -2.193], [-6.212, 0.0, -0.294], [-7.765, 2.69, -0.294], [-3.106, 0.0, -0.294], [-4.659, 2.69, -0.294], [-6.212, 5.38, -0.294], [0.0, 0.0, -0.294], [-1.553, 2.69, -0.294], [-3.106, 5.38, -0.294], [-7.765, -0.897, 0.294], [-1.553, 4.483, 0.294], [-4.659, -0.897, 0.294], [-6.212, 1.793, 0.294], [-7.765, 4.483, 0.294], [-3.106, 7.173, 0.294], [-3.106, 1.793, 0.294], [-4.659, 4.483, 0.294], [-7.765, -0.897, 2.193], [-1.553, 4.483, 2.193], [-4.659, -0.897, 2.193], [-6.212, 1.793, 2.193], [-7.765, 4.483, 2.193], [-3.106, 7.173, 2.193], [-3.106, 1.793, 2.193], [-4.659, 4.483, 2.193], [-6.212, 0.0, 2.781], [-7.765, 2.69, 2.781], [-3.106, 0.0, 2.781], [-4.659, 2.69, 2.781], [-6.212, 5.38, 2.781], [0.0, 0.0, 2.781], [-1.553, 2.69, 2.781], [-3.106, 5.38, 2.781], [-6.214, -0.0, 4.682], [-7.768, 2.693, 4.727], [-3.105, 0.003, 4.684], [-4.652, 2.686, 4.692], [-6.216, 5.375, 4.722], [0.004, 0.001, 4.734], [-1.556, 2.692, 4.684], [-3.105, 5.38, 4.68], [-7.77, -0.872, 5.254], [-1.572, 4.474, 5.257], [-4.659, -0.881, 5.24], [-6.198, 1.786, 5.244], [-7.764, 4.482, 5.275], [-3.123, 7.162, 5.251], [-3.096, 1.792, 5.263], [-4.642, 4.476, 5.248], [-4.653, -0.874, 7.144], [-6.191, 1.774, 7.154], [-4.623, 4.477, 7.157], [-3.138, 7.155, 7.163], [-7.773, -0.85, 7.174], [-1.584, 4.464, 7.175], [-3.09, 1.793, 7.182], [-7.764, 4.48, 7.33], [-0.102, 0.062, 7.652], [-6.108, 5.437, 7.666], [-7.771, 2.57, 7.671], [-4.648, 2.686, 7.724], [-6.19, -0.005, 7.754], [-3.117, 0.009, 7.752], [-3.1, 5.379, 7.794], [-1.569, 2.699, 7.802], [-7.769, 4.483, 9.391], [-0.009, 0.023, 9.594], [-6.2, 5.382, 9.605], [-7.789, 2.672, 9.62], [-4.664, 2.684, 9.622], [-3.108, -0.006, 9.654], [-6.173, 0.005, 9.674], [-3.129, 5.394, 9.734], [-1.546, 2.694, 9.763], [-6.227, 1.814, 10.242], [-7.708, -0.9, 10.271], [-3.142, 1.776, 10.285], [-4.697, 4.448, 10.295], [-3.095, 7.227, 10.3], [-4.627, -0.925, 10.37], [-1.566, 4.517, 10.442], [-7.686, 4.384, 12.658], [-1.379, 2.274, 13.311], [-5.231, 0.919, 13.385], [-3.825, 5.771, 13.382], [-2.073, 0.028, 17.084], [-8.482, 2.103, 16.841], [-5.912, -1.457, 16.821], [-4.62, 3.396, 16.888], [-4.15, 5.701, 20.506], [-1.403, 2.429, 20.494], [-8.036, 4.373, 20.516], [-5.289, 1.005, 20.401], [-4.844, 3.316, 23.985], [-1.879, 0.038, 23.974], [-8.744, 1.998, 24.157], [-5.761, -1.266, 23.993]]}, "structure_relaxed_in_r2scan": {"lattice_angstrom": [[-1.553, 8.069, 0.0], [-7.765, -2.69, 0.0], [-4.415, 1.123, 40.739]], "species": ["Ba", "Ba", "Ba", "Ba", "N", "N", "N", "N", "N", "N", "N", "N", "Al", "Al", "Al", "Al", "Al", "Al", "Al", "Al", "N", "N", "N", "N", "N", "N", "N", "N", "Al", "Al", "Al", "Al", "Al", "Al", "Al", "Al", "N", "N", "N", "N", "N", "N", "N", "N", "Al", "Al", "Al", "Al", "Al", "Al", "Al", "Al", "N", "N", "N", "N", "N", "N", "N", "N", "Al", "Al", "Al", "Al", "Al", "Al", "Al", "Al", "N", "N", "N", "N", "N", "N", "N", "N", "Al", "Al", "Al", "Al", "Al", "Al", "Al", "Al", "N", "N", "N", "N", "N", "N", "N", "N", "Al", "Al", "Al", "Al", "Al", "Al", "Al", "Al", "N", "N", "N", "N", "N", "N", "N", "N", "Al", "Al", "Al", "Al", "Al", "Al", "Al", "Al", "N", "N", "N", "N", "N", "N", "N", "N", "Al", "Al", "Al", "Al", "Al", "Al", "Al", "Al", "Al", "N", "N", "N", "N", "N", "N", "N", "N", "Al", "Al", "Al", "Al", "Al", "Al", "Al", "Ba", "Ba", "Ba", "Ba", "Ba", "Ba", "Ba", "Ba", "Ba", "Ba", "Ba", "Ba", "Ba", "Ba", "Ba", "Ba"], "cartesian_positions_angstrom": [[-7.394, 1.506, -12.389], [-1.779, 0.133, -12.378], [-3.554, 3.756, -12.306], [-5.761, -1.962, -12.336], [-1.567, 2.698, -10.413], [-6.204, 0.002, -10.336], [-1.554, 8.058, -10.329], [-3.13, 5.362, -10.25], [-4.653, 2.718, -10.228], [-3.071, -0.008, -10.206], [-7.746, 2.659, -10.198], [-6.234, 5.394, -10.214], [-7.778, -0.89, -9.731], [-1.565, 4.479, -9.674], [-3.101, 1.794, -9.675], [-7.784, 4.447, -9.658], [-4.636, -0.86, -9.645], [-6.159, 1.791, -9.621], [-4.703, 4.512, -9.599], [-3.083, 7.121, -9.608], [-7.77, -0.894, -7.794], [-3.092, 1.8, -7.755], [-1.557, 4.467, -7.755], [-7.775, 4.482, -7.743], [-4.664, -0.888, -7.738], [-6.2, 1.784, -7.726], [-3.094, 7.164, -7.72], [-4.666, 4.488, -7.708], [-7.767, 2.684, -7.187], [-1.546, 2.685, -7.174], [-3.103, 0.004, -7.18], [-7.761, -2.68, -7.174], [-6.225, 5.385, -7.17], [-6.221, -0.007, -7.173], [-4.648, 2.688, -7.167], [-3.1, 5.369, -7.159], [-6.217, -0.004, -5.263], [-7.766, 2.689, -5.269], [-3.106, 0.0, -5.266], [-4.655, 2.686, -5.258], [-6.215, 5.381, -5.259], [0.0, 0.006, -5.264], [-1.549, 2.687, -5.264], [-3.102, 5.377, -5.254], [-7.765, -0.897, -4.683], [-1.55, 4.481, -4.688], [-4.66, -0.896, -4.691], [-6.213, 1.792, -4.694], [-7.766, 4.482, -4.692], [-3.105, 7.174, -4.692], [-3.104, 1.791, -4.688], [-4.66, 4.482, -4.691], [-7.765, -0.897, -2.781], [-1.553, 4.483, -2.781], [-4.659, -0.897, -2.781], [-6.212, 1.793, -2.781], [-7.765, 4.483, -2.781], [-3.106, 7.173, -2.781], [-3.106, 1.793, -2.781], [-4.659, 4.483, -2.781], [-6.212, 0.0, -2.193], [-7.765, 2.69, -2.193], [-3.106, 0.0, -2.193], [-4.659, 2.69, -2.193], [-6.212, 5.38, -2.193], [0.0, 0.0, -2.193], [-1.553, 2.69, -2.193], [-3.106, 5.38, -2.193], [-6.212, 0.0, -0.294], [-7.765, 2.69, -0.294], [-3.106, 0.0, -0.294], [-4.659, 2.69, -0.294], [-6.212, 5.38, -0.294], [0.0, 0.0, -0.294], [-1.553, 2.69, -0.294], [-3.106, 5.38, -0.294], [-7.765, -0.897, 0.294], [-1.553, 4.483, 0.294], [-4.659, -0.897, 0.294], [-6.212, 1.793, 0.294], [-7.765, 4.483, 0.294], [-3.106, 7.173, 0.294], [-3.106, 1.793, 0.294], [-4.659, 4.483, 0.294], [-7.765, -0.897, 2.193], [-1.553, 4.483, 2.193], [-4.659, -0.897, 2.193], [-6.212, 1.793, 2.193], [-7.765, 4.483, 2.193], [-3.106, 7.173, 2.193], [-3.106, 1.793, 2.193], [-4.659, 4.483, 2.193], [-6.212, 0.0, 2.781], [-7.765, 2.69, 2.781], [-3.106, 0.0, 2.781], [-4.659, 2.69, 2.781], [-6.212, 5.38, 2.781], [0.0, 0.0, 2.781], [-1.553, 2.69, 2.781], [-3.106, 5.38, 2.781], [-6.214, -0.0, 4.674], [-7.772, 2.696, 4.715], [-3.104, 0.003, 4.677], [-4.652, 2.685, 4.684], [-6.218, 5.372, 4.708], [0.002, 0.0, 4.717], [-1.556, 2.691, 4.676], [-3.107, 5.379, 4.674], [-7.771, -0.876, 5.261], [-1.573, 4.472, 5.266], [-4.658, -0.885, 5.246], [-6.202, 1.788, 5.249], [-7.767, 4.484, 5.29], [-3.121, 7.162, 5.26], [-3.097, 1.791, 5.274], [-4.644, 4.476, 5.255], [-4.653, -0.879, 7.135], [-6.2, 1.777, 7.14], [-4.626, 4.472, 7.149], [-3.135, 7.157, 7.157], [-7.778, -0.853, 7.162], [-1.59, 4.462, 7.169], [-3.09, 1.791, 7.178], [-7.768, 4.485, 7.297], [-0.099, 0.062, 7.684], [-6.114, 5.428, 7.687], [-7.778, 2.582, 7.683], [-4.652, 2.679, 7.747], [-6.195, -0.006, 7.765], [-3.116, 0.006, 7.779], [-3.107, 5.381, 7.822], [-1.568, 2.695, 7.837], [-7.772, 4.488, 9.444], [-0.009, 0.033, 9.586], [-6.19, 5.371, 9.593], [-7.81, 2.677, 9.59], [-4.679, 2.663, 9.625], [-3.109, -0.01, 9.663], [-6.169, 0.01, 9.655], [-3.139, 5.393, 9.738], [-1.536, 2.692, 9.768], [-6.265, 1.816, 10.244], [-7.686, -0.899, 10.338], [-3.137, 1.779, 10.328], [-4.694, 4.42, 10.322], [-3.085, 7.239, 10.357], [-4.636, -0.938, 10.356], [-1.567, 4.52, 10.439], [-7.794, 4.441, 12.77], [-1.381, 2.352, 13.325], [-5.206, 0.996, 13.371], [-3.818, 5.745, 13.409], [-1.918, 0.007, 17.051], [-8.545, 2.062, 16.946], [-5.805, -1.387, 16.977], [-4.731, 3.362, 17.039], [-4.068, 5.722, 20.466], [-1.382, 2.389, 20.538], [-7.978, 4.405, 20.584], [-5.227, 1.013, 20.543], [-4.705, 3.438, 24.09], [-2.083, 0.013, 24.168], [-8.559, 2.076, 24.279], [-5.967, -1.309, 24.31]]}}, {"contact_face": "(310)", "contact_strains_percent": [6.2, -3.1], "area_angstrom2": 41.8, "formula": "Al45Ba10N45", "electron_barrier_eV": 2.52, "hole_barrier_eV": 3.09, "interface_energy_J_per_m2": 1.51, "rough_electron_barrier_at_the_opposite_face_eV": 3.14, "k_mesh": [6, 4, 1], "largest_force_eV_per_angstrom": 0.113, "relaxation_settled": true, "thickest_mixed_layer_angstrom": 0.9, "contact_atoms": 10, "contact_atoms_over_3.6_angstrom_from_the_semiconductors": 4, "structure_from_the_learned_potential": {"lattice_angstrom": [[0.0, 5.38, 0.0], [-7.765, -2.69, 0.0], [1.797, 1.308, 37.049]], "species": ["Ba", "Ba", "Ba", "Ba", "N", "N", "N", "N", "N", "Al", "Al", "Al", "Al", "Al", "N", "N", "N", "N", "N", "Al", "Al", "Al", "Al", "Al", "N", "N", "N", "N", "N", "Al", "Al", "Al", "Al", "Al", "N", "N", "N", "N", "N", "Al", "Al", "Al", "Al", "Al", "N", "N", "N", "N", "N", "Al", "Al", "Al", "Al", "Al", "N", "N", "N", "N", "N", "Al", "Al", "Al", "Al", "Al", "N", "N", "N", "N", "N", "Al", "Al", "Al", "Al", "Al", "N", "N", "N", "N", "N", "Al", "Al", "Al", "Al", "Al", "N", "N", "N", "N", "Al", "N", "Al", "Al", "Al", "Ba", "Al", "Ba", "Ba", "Ba", "Ba", "Ba"], "cartesian_positions_angstrom": [[-4.119, 3.684, -16.069], [-0.901, 3.74, -12.491], [-3.844, 1.039, -12.449], [-6.259, -1.725, -12.306], [-6.213, -0.034, -10.388], [-4.666, 2.667, -10.348], [0.001, 5.361, -10.347], [-3.097, 0.026, -10.261], [-1.564, 2.717, -10.266], [-6.215, 1.746, -9.691], [-4.629, -0.916, -9.676], [-0.034, 1.781, -9.672], [-3.091, 1.831, -9.617], [-1.567, 4.52, -9.618], [-6.212, 1.781, -7.792], [-4.662, -0.902, -7.783], [-7.762, -0.901, -7.782], [-3.109, 1.802, -7.741], [-1.549, 4.491, -7.741], [-6.211, -0.005, -7.176], [-4.67, 2.688, -7.168], [-7.755, 2.688, -7.168], [-1.547, 2.692, -7.162], [-3.113, 0.001, -7.164], [-6.212, -0.001, -5.282], [-3.11, -0.002, -5.274], [-4.663, 2.69, -5.277], [0.005, -0.0, -5.277], [-1.549, 2.688, -5.273], [0.002, 1.792, -4.676], [-4.661, -0.898, -4.676], [-6.212, 1.791, -4.676], [-1.552, 4.484, -4.679], [-3.107, 1.793, -4.679], [0.0, 1.793, -2.781], [-4.659, -0.897, -2.781], [-6.212, 1.793, -2.781], [-1.553, 4.483, -2.781], [-3.106, 1.793, -2.781], [-6.212, 0.0, -2.193], [-3.106, 0.0, -2.193], [-4.659, 2.69, -2.193], [0.0, 0.0, -2.193], [-1.553, 2.69, -2.193], [-6.212, 0.0, -0.294], [-3.106, 0.0, -0.294], [-4.659, 2.69, -0.294], [0.0, 0.0, -0.294], [-1.553, 2.69, -0.294], [0.0, 1.793, 0.294], [-4.659, -0.897, 0.294], [-6.212, 1.793, 0.294], [-1.553, 4.483, 0.294], [-3.106, 1.793, 0.294], [0.0, 1.793, 2.193], [-4.659, -0.897, 2.193], [-6.212, 1.793, 2.193], [-1.553, 4.483, 2.193], [-3.106, 1.793, 2.193], [-6.212, 0.0, 2.781], [-3.106, 0.0, 2.781], [-4.659, 2.69, 2.781], [0.0, 0.0, 2.781], [-1.553, 2.69, 2.781], [-6.227, 0.001, 4.701], [-3.111, -0.002, 4.684], [-4.666, 2.688, 4.668], [0.008, 0.014, 4.702], [-1.54, 2.681, 4.693], [0.004, 1.794, 5.317], [-4.672, -0.906, 5.252], [-6.206, 1.795, 5.279], [-1.545, 4.483, 5.234], [-3.115, 1.804, 5.239], [-1.549, 4.476, 7.12], [-4.664, -0.908, 7.14], [-3.127, 1.815, 7.129], [-6.198, 1.793, 7.181], [-0.004, 1.8, 7.334], [-3.106, 0.012, 7.626], [-1.629, 2.727, 7.726], [-7.766, 2.599, 7.797], [-6.132, 0.038, 7.808], [-4.668, 2.695, 7.816], [-3.128, 0.036, 9.47], [-0.151, 0.002, 9.671], [-4.519, 2.73, 9.684], [-6.173, -0.112, 9.718], [-7.772, -0.91, 9.646], [-1.56, 2.733, 9.727], [-4.57, -0.882, 10.154], [-3.083, 1.73, 10.215], [-1.676, 4.552, 10.235], [-6.172, 1.913, 11.445], [-3.158, -0.069, 12.477], [-1.619, 2.551, 13.407], [-5.094, -0.445, 15.2], [-0.777, -0.304, 16.834], [-3.995, 2.304, 18.33], [-6.815, -0.368, 20.566]]}, "structure_relaxed_in_r2scan": {"lattice_angstrom": [[0.0, 5.38, 0.0], [-7.765, -2.69, 0.0], [1.794, 1.434, 37.285]], "species": ["Ba", "Ba", "Ba", "Ba", "N", "N", "N", "N", "N", "Al", "Al", "Al", "Al", "Al", "N", "N", "N", "N", "N", "Al", "Al", "Al", "Al", "Al", "N", "N", "N", "N", "N", "Al", "Al", "Al", "Al", "Al", "N", "N", "N", "N", "N", "Al", "Al", "Al", "Al", "Al", "N", "N", "N", "N", "N", "Al", "Al", "Al", "Al", "Al", "N", "N", "N", "N", "N", "Al", "Al", "Al", "Al", "Al", "N", "N", "N", "N", "N", "Al", "Al", "Al", "Al", "Al", "N", "N", "N", "N", "N", "Al", "Al", "Al", "Al", "Al", "N", "N", "N", "N", "Al", "N", "Al", "Al", "Al", "Ba", "Al", "Ba", "Ba", "Ba", "Ba", "Ba"], "cartesian_positions_angstrom": [[-3.948, 3.701, -16.076], [-0.966, 3.78, -12.51], [-3.833, 1.082, -12.433], [-6.269, -1.704, -12.348], [-6.208, -0.031, -10.359], [-4.664, 2.668, -10.308], [0.003, 5.363, -10.317], [-3.091, 0.031, -10.228], [-1.564, 2.723, -10.241], [-6.214, 1.753, -9.692], [-4.628, -0.912, -9.677], [-0.03, 1.787, -9.677], [-3.087, 1.834, -9.606], [-1.563, 4.522, -9.612], [-6.213, 1.781, -7.777], [-4.662, -0.9, -7.768], [-7.761, -0.9, -7.769], [-3.108, 1.804, -7.723], [-1.548, 4.492, -7.726], [-6.211, -0.004, -7.179], [-4.67, 2.69, -7.172], [-7.753, 2.69, -7.171], [-1.544, 2.693, -7.164], [-3.112, 0.002, -7.168], [-6.212, 0.0, -5.274], [-3.109, -0.001, -5.266], [-4.663, 2.691, -5.27], [0.005, 0.002, -5.269], [-1.548, 2.689, -5.264], [0.003, 1.793, -4.68], [-4.661, -0.897, -4.682], [-6.212, 1.792, -4.681], [-1.552, 4.484, -4.685], [-3.107, 1.794, -4.685], [0.0, 1.793, -2.781], [-4.659, -0.897, -2.781], [-6.212, 1.793, -2.781], [-1.553, 4.483, -2.781], [-3.106, 1.793, -2.781], [-6.212, 0.0, -2.193], [-3.106, 0.0, -2.193], [-4.659, 2.69, -2.193], [0.0, 0.0, -2.193], [-1.553, 2.69, -2.193], [-6.212, 0.0, -0.294], [-3.106, 0.0, -0.294], [-4.659, 2.69, -0.294], [0.0, 0.0, -0.294], [-1.553, 2.69, -0.294], [0.0, 1.793, 0.294], [-4.659, -0.897, 0.294], [-6.212, 1.793, 0.294], [-1.553, 4.483, 0.294], [-3.106, 1.793, 0.294], [0.0, 1.793, 2.193], [-4.659, -0.897, 2.193], [-6.212, 1.793, 2.193], [-1.553, 4.483, 2.193], [-3.106, 1.793, 2.193], [-6.212, 0.0, 2.781], [-3.106, 0.0, 2.781], [-4.659, 2.69, 2.781], [0.0, 0.0, 2.781], [-1.553, 2.69, 2.781], [-6.222, -0.003, 4.694], [-3.113, -0.003, 4.677], [-4.666, 2.688, 4.669], [0.005, 0.009, 4.694], [-1.544, 2.681, 4.689], [0.004, 1.791, 5.311], [-4.668, -0.906, 5.265], [-6.207, 1.791, 5.276], [-1.552, 4.483, 5.24], [-3.118, 1.797, 5.246], [-1.56, 4.48, 7.123], [-4.661, -0.909, 7.158], [-3.129, 1.801, 7.132], [-6.201, 1.788, 7.173], [-0.005, 1.792, 7.286], [-3.107, 0.012, 7.677], [-1.621, 2.718, 7.713], [-7.766, 2.604, 7.784], [-6.152, 0.03, 7.802], [-4.67, 2.681, 7.824], [-3.123, 0.046, 9.548], [-0.141, -0.01, 9.647], [-4.53, 2.72, 9.685], [-6.192, -0.121, 9.7], [-7.787, -0.923, 9.672], [-1.562, 2.733, 9.655], [-4.602, -0.903, 10.123], [-3.07, 1.784, 10.249], [-1.642, 4.52, 10.229], [-6.222, 1.858, 11.454], [-3.115, -0.025, 12.361], [-1.864, 2.644, 13.744], [-4.982, -0.191, 15.303], [-0.507, -0.152, 16.952], [-3.757, 2.454, 18.505], [-6.619, -0.242, 20.352]]}}, {"contact_face": "(211)", "contact_strains_percent": [-0.7, -6.3], "area_angstrom2": 58.5, "formula": "Al63Ba14N63", "electron_barrier_eV": 1.94, "hole_barrier_eV": 3.67, "interface_energy_J_per_m2": 1.54, "rough_electron_barrier_at_the_opposite_face_eV": 3.09, "k_mesh": [4, 4, 1], "largest_force_eV_per_angstrom": 0.196, "relaxation_settled": true, "thickest_mixed_layer_angstrom": 1.0, "contact_atoms": 14, "contact_atoms_over_3.6_angstrom_from_the_semiconductors": 6, "structure_from_the_learned_potential": {"lattice_angstrom": [[-1.553, 8.069, 0.0], [-6.212, -5.38, 0.0], [-2.799, -1.626, 36.803]], "species": ["Ba", "Ba", "Ba", "Ba", "N", "N", "N", "N", "N", "N", "N", "Al", "Al", "Al", "Al", "Al", "Al", "Al", "N", "N", "N", "N", "N", "N", "N", "Al", "Al", "Al", "Al", "Al", "Al", "Al", "N", "N", "N", "N", "N", "N", "N", "Al", "Al", "Al", "Al", "Al", "Al", "Al", "N", "N", "N", "N", "N", "N", "N", "Al", "Al", "Al", "Al", "Al", "Al", "Al", "N", "N", "N", "N", "N", "N", "N", "Al", "Al", "Al", "Al", "Al", "Al", "Al", "N", "N", "N", "N", "N", "N", "N", "Al", "Al", "Al", "Al", "Al", "Al", "Al", "N", "N", "N", "N", "N", "N", "N", "Al", "Al", "Al", "Al", "Al", "Al", "Al", "N", "N", "N", "N", "N", "N", "N", "Al", "Al", "Al", "Al", "Al", "Al", "Al", "N", "Al", "N", "N", "N", "N", "N", "N", "Al", "Al", "Al", "Al", "Al", "Ba", "Al", "Ba", "Ba", "Ba", "Ba", "Ba", "Ba", "Ba", "Ba", "Ba"], "cartesian_positions_angstrom": [[-4.726, -0.962, -12.468], [-5.511, 3.522, -12.413], [-1.776, 1.397, -12.38], [-1.863, 5.924, -12.353], [-1.557, 8.062, -10.46], [-6.216, -0.035, -10.35], [-3.139, 0.016, -10.347], [-4.628, -2.677, -10.343], [-1.565, 2.655, -10.253], [-3.082, 5.381, -10.248], [-4.677, 2.713, -10.242], [-6.176, -3.59, -9.704], [-6.225, 1.765, -9.7], [-1.581, -0.872, -9.691], [-1.542, 4.426, -9.641], [-3.157, 1.8, -9.633], [-4.628, 4.522, -9.624], [-4.657, -0.896, -9.595], [-6.197, -3.597, -7.796], [-6.228, 1.784, -7.794], [-1.554, -0.88, -7.79], [-1.544, 4.476, -7.752], [-3.115, 1.786, -7.747], [-4.66, 4.493, -7.741], [-4.66, -0.897, -7.736], [-6.212, -5.38, -7.178], [-1.547, 2.677, -7.181], [-4.672, 2.689, -7.178], [-3.098, 5.388, -7.178], [-6.22, 0.004, -7.157], [-4.663, -2.698, -7.154], [-3.1, 0.002, -7.152], [-4.664, -2.692, -5.268], [-6.212, 0.002, -5.27], [-3.104, -0.004, -5.267], [-4.664, 2.688, -5.28], [-0.0, -0.001, -5.283], [-1.551, 2.684, -5.282], [-3.104, 5.383, -5.28], [-6.215, -3.589, -4.676], [-1.554, 4.48, -4.682], [-4.66, -0.897, -4.675], [-6.213, 1.795, -4.676], [-1.55, -0.898, -4.676], [-3.108, 1.794, -4.682], [-4.658, 4.482, -4.683], [-6.212, -3.586, -2.781], [-1.553, 4.483, -2.781], [-4.659, -0.897, -2.781], [-6.212, 1.793, -2.781], [-1.553, -0.897, -2.781], [-3.106, 1.793, -2.781], [-4.659, 4.483, -2.781], [-4.659, -2.69, -2.193], [-6.212, 0.0, -2.193], [-3.106, 0.0, -2.193], [-4.659, 2.69, -2.193], [0.0, 0.0, -2.193], [-1.553, 2.69, -2.193], [-3.106, 5.38, -2.193], [-4.659, -2.69, -0.294], [-6.212, 0.0, -0.294], [-3.106, 0.0, -0.294], [-4.659, 2.69, -0.294], [0.0, 0.0, -0.294], [-1.553, 2.69, -0.294], [-3.106, 5.38, -0.294], [-6.212, -3.586, 0.294], [-1.553, 4.483, 0.294], [-4.659, -0.897, 0.294], [-6.212, 1.793, 0.294], [-1.553, -0.897, 0.294], [-3.106, 1.793, 0.294], [-4.659, 4.483, 0.294], [-6.212, -3.586, 2.193], [-1.553, 4.483, 2.193], [-4.659, -0.897, 2.193], [-6.212, 1.793, 2.193], [-1.553, -0.897, 2.193], [-3.106, 1.793, 2.193], [-4.659, 4.483, 2.193], [-4.659, -2.69, 2.781], [-6.212, 0.0, 2.781], [-3.106, 0.0, 2.781], [-4.659, 2.69, 2.781], [0.0, 0.0, 2.781], [-1.553, 2.69, 2.781], [-3.106, 5.38, 2.781], [-4.649, -2.685, 4.671], [-6.206, 0.009, 4.713], [-3.103, -0.01, 4.694], [-4.674, 2.692, 4.705], [0.005, -0.014, 4.738], [-1.551, 2.69, 4.679], [-3.114, 5.384, 4.696], [-6.193, -3.569, 5.227], [-1.561, 4.488, 5.233], [-4.656, -0.91, 5.26], [-6.2, 1.788, 5.294], [-1.564, -0.905, 5.276], [-3.111, 1.791, 5.222], [-4.668, 4.491, 5.276], [-3.109, 1.79, 7.104], [-6.175, -3.548, 7.114], [-1.566, 4.475, 7.128], [-1.57, -0.887, 7.258], [-4.661, 4.497, 7.183], [-4.658, -0.922, 7.172], [-6.208, 1.782, 7.357], [-1.548, 2.672, 7.633], [-0.029, 0.092, 7.647], [-6.222, -0.114, 7.729], [-3.166, 0.036, 7.718], [-4.553, 2.747, 7.784], [-3.106, 5.332, 7.781], [-4.644, -2.697, 7.862], [-1.599, 2.637, 9.467], [-6.21, 1.801, 9.502], [-2.986, 5.412, 9.661], [-4.619, 2.571, 9.665], [-6.202, -5.297, 9.665], [-3.109, -0.008, 9.663], [-6.235, -0.013, 9.72], [-4.809, -2.604, 9.724], [-1.576, 4.355, 10.184], [-1.526, -0.889, 9.757], [-4.65, -0.878, 10.302], [-3.063, 1.792, 10.281], [-6.318, -3.491, 10.285], [-4.644, 4.452, 11.456], [-1.746, 2.89, 12.487], [-6.594, 0.705, 12.688], [-2.581, 0.058, 13.856], [-5.425, -2.966, 14.557], [-2.695, 4.124, 15.988], [-5.809, 1.456, 16.818], [-1.427, 0.72, 18.417], [-4.365, -2.127, 18.623], [-1.784, 4.948, 20.379], [-4.875, 2.221, 20.69]]}, "structure_relaxed_in_r2scan": {"lattice_angstrom": [[-1.553, 8.069, 0.0], [-6.212, -5.38, 0.0], [-2.405, -1.712, 36.478]], "species": ["Ba", "Ba", "Ba", "Ba", "N", "N", "N", "N", "N", "N", "N", "Al", "Al", "Al", "Al", "Al", "Al", "Al", "N", "N", "N", "N", "N", "N", "N", "Al", "Al", "Al", "Al", "Al", "Al", "Al", "N", "N", "N", "N", "N", "N", "N", "Al", "Al", "Al", "Al", "Al", "Al", "Al", "N", "N", "N", "N", "N", "N", "N", "Al", "Al", "Al", "Al", "Al", "Al", "Al", "N", "N", "N", "N", "N", "N", "N", "Al", "Al", "Al", "Al", "Al", "Al", "Al", "N", "N", "N", "N", "N", "N", "N", "Al", "Al", "Al", "Al", "Al", "Al", "Al", "N", "N", "N", "N", "N", "N", "N", "Al", "Al", "Al", "Al", "Al", "Al", "Al", "N", "N", "N", "N", "N", "N", "N", "Al", "Al", "Al", "Al", "Al", "Al", "Al", "N", "Al", "N", "N", "N", "N", "N", "N", "Al", "Al", "Al", "Al", "Al", "Ba", "Al", "Ba", "Ba", "Ba", "Ba", "Ba", "Ba", "Ba", "Ba", "Ba"], "cartesian_positions_angstrom": [[-4.69, -0.95, -12.504], [-5.555, 3.51, -12.41], [-1.735, 1.424, -12.426], [-1.906, 5.933, -12.342], [-1.561, 8.069, -10.41], [-6.212, -0.026, -10.315], [-3.131, 0.02, -10.33], [-4.634, -2.668, -10.316], [-1.562, 2.667, -10.24], [-3.084, 5.388, -10.2], [-4.682, 2.718, -10.208], [-6.183, -3.58, -9.696], [-6.227, 1.769, -9.685], [-1.582, -0.862, -9.676], [-1.537, 4.435, -9.632], [-3.15, 1.807, -9.645], [-4.634, 4.524, -9.619], [-4.657, -0.886, -9.601], [-6.199, -3.593, -7.777], [-6.228, 1.788, -7.77], [-1.554, -0.876, -7.767], [-1.544, 4.478, -7.734], [-3.114, 1.79, -7.742], [-4.662, 4.496, -7.726], [-4.658, -0.893, -7.729], [-6.212, -5.376, -7.175], [-1.549, 2.679, -7.184], [-4.67, 2.692, -7.183], [-3.098, 5.391, -7.181], [-6.218, 0.006, -7.16], [-4.663, -2.693, -7.158], [-3.101, 0.007, -7.157], [-4.663, -2.689, -5.261], [-6.211, 0.004, -5.262], [-3.104, -0.0, -5.26], [-4.663, 2.69, -5.273], [0.0, 0.002, -5.271], [-1.551, 2.686, -5.274], [-3.103, 5.384, -5.272], [-6.214, -3.587, -4.681], [-1.554, 4.481, -4.688], [-4.659, -0.895, -4.681], [-6.212, 1.796, -4.682], [-1.551, -0.896, -4.682], [-3.108, 1.796, -4.687], [-4.657, 4.484, -4.689], [-6.212, -3.586, -2.781], [-1.553, 4.483, -2.781], [-4.659, -0.897, -2.781], [-6.212, 1.793, -2.781], [-1.553, -0.897, -2.781], [-3.106, 1.793, -2.781], [-4.659, 4.483, -2.781], [-4.659, -2.69, -2.193], [-6.212, 0.0, -2.193], [-3.106, 0.0, -2.193], [-4.659, 2.69, -2.193], [0.0, 0.0, -2.193], [-1.553, 2.69, -2.193], [-3.106, 5.38, -2.193], [-4.659, -2.69, -0.294], [-6.212, 0.0, -0.294], [-3.106, 0.0, -0.294], [-4.659, 2.69, -0.294], [0.0, 0.0, -0.294], [-1.553, 2.69, -0.294], [-3.106, 5.38, -0.294], [-6.212, -3.586, 0.294], [-1.553, 4.483, 0.294], [-4.659, -0.897, 0.294], [-6.212, 1.793, 0.294], [-1.553, -0.897, 0.294], [-3.106, 1.793, 0.294], [-4.659, 4.483, 0.294], [-6.212, -3.586, 2.193], [-1.553, 4.483, 2.193], [-4.659, -0.897, 2.193], [-6.212, 1.793, 2.193], [-1.553, -0.897, 2.193], [-3.106, 1.793, 2.193], [-4.659, 4.483, 2.193], [-4.659, -2.69, 2.781], [-6.212, 0.0, 2.781], [-3.106, 0.0, 2.781], [-4.659, 2.69, 2.781], [0.0, 0.0, 2.781], [-1.553, 2.69, 2.781], [-3.106, 5.38, 2.781], [-4.651, -2.687, 4.67], [-6.209, 0.008, 4.705], [-3.108, -0.006, 4.675], [-4.674, 2.691, 4.698], [0.008, -0.011, 4.71], [-1.553, 2.691, 4.673], [-3.113, 5.38, 4.679], [-6.198, -3.574, 5.242], [-1.563, 4.487, 5.253], [-4.655, -0.907, 5.271], [-6.205, 1.79, 5.313], [-1.565, -0.903, 5.268], [-3.111, 1.788, 5.24], [-4.662, 4.49, 5.286], [-3.108, 1.781, 7.117], [-6.189, -3.561, 7.122], [-1.572, 4.48, 7.144], [-1.577, -0.892, 7.176], [-4.653, 4.496, 7.185], [-4.656, -0.918, 7.171], [-6.215, 1.785, 7.327], [-1.556, 2.674, 7.671], [-0.059, 0.066, 7.677], [-6.218, -0.103, 7.748], [-3.137, 0.013, 7.747], [-4.561, 2.739, 7.8], [-3.112, 5.375, 7.812], [-4.646, -2.702, 7.858], [-1.607, 2.647, 9.513], [-6.218, 1.8, 9.556], [-2.984, 5.44, 9.677], [-4.622, 2.562, 9.665], [-6.216, -5.3, 9.625], [-3.104, -0.012, 9.663], [-6.231, -0.02, 9.713], [-4.792, -2.624, 9.707], [-1.577, 4.385, 10.209], [-1.527, -0.874, 10.029], [-4.653, -0.901, 10.324], [-3.079, 1.772, 10.306], [-6.3, -3.509, 10.262], [-4.658, 4.448, 11.493], [-1.696, 2.894, 12.461], [-6.527, 0.652, 12.815], [-2.532, 0.108, 13.887], [-5.384, -2.932, 14.644], [-2.714, 4.114, 16.003], [-5.838, 1.431, 16.855], [-1.508, 0.568, 18.632], [-4.558, -2.248, 19.155], [-1.901, 5.041, 20.206], [-4.885, 2.179, 20.495]]}}], "run_times": ["structure search with the learned potential PET-MAD, 5 runs (100 to 183 atoms): 477 to 1,226 s each on 16 vCPUs (AMD EPYC, Intel Xeon).", "r²SCAN relaxation in our DFT code, 4 runs (100 to 164 atoms): 292 to 1,119 s each on 16 vCPUs (AMD EPYC, Intel Xeon).", "r²SCAN single point in our DFT code (143 atoms): 549 s on 16 vCPUs (AMD EPYC).", "r²SCAN single point in our DFT code, 3 runs (100 to 164 atoms): 121 to 177 s each on 16 vCPUs (AMD EPYC)."]}